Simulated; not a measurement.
{"formula": "CoRhSn4", "space_group": "I4/mcm", "property": "Bader charges", "method": {"name": "r²SCAN, with Bader's analysis of the density", "program": "our DFT code", "known_error": "In our tests on over 100 crystals, our DFT code's and VASP's mean charges of an element differed by 0.01 e in the median, and by about 0.3 e at most, in perchlorates, where our DFT code's match a calculation with all the electrons."}, "notes": ["A Bader charge is not an oxidation state: in a salt it's usually smaller, and in an alloy it also counts how the atoms share the space.", "Our own script averages the atoms' charges, and gives any maximum of the density on a bond between two like atoms of a non-metal or metalloid to those atoms.", "Electrons between the atoms, as in an electride, count as an atom's unless the density has a maximum there.", "The values leave out spin–orbit coupling.", "The remaining notes are on the crystal's structure and ground state.", "r²SCAN puts the magnetic metals Cr, Fe and Co too low in energy beside many of their compounds, so one that has been made can seem unstable, most of all where that element is among its competing phases. r²SCAN puts grey tin, the reference for Sn, about 0.1 eV per atom too far below white tin, the metal (against the real difference in Mehl et al., arXiv:2010.07168). So a metal's formation energy can be about 0.1 eV too high for each Sn atom, as our fit to measured intermetallics also finds, with a wide scatter. That changes its energy above the hull only where elemental Sn is a competing phase.", "r²SCAN can give a metal moments that are too large, or that the real one lacks, and can choose the wrong order."], "structure": {"cell": {"a": 6.424, "c": 11.488}, "sites": [["Co", "4c", 0, 0, 0], ["Rh", "4a", 0, 0, 0.25], ["Sn", "16l", 0.1628, 0.6628, 0.1293]], "relaxed_in": "r²SCAN", "starting_structure": "a calculated one from the Alexandria database"}, "values": {"mean_charges_e": {"Co": -0.03, "Rh": -0.89, "Sn": 0.23}, "mean_basin_volumes_Å3": {"Co": 14.4, "Rh": 18.7, "Sn": 21.4}}, "ground_state": {"method": "r²SCAN", "program": "our DFT code", "energy_above_hull_meV_per_atom": 117, "magnetic_order": "antiferromagnetic"}, "run_times": {"this_property": ["Our DFT code, r²SCAN single point with Bader charges (12 atoms, 432 k-points, spin-polarised): 25 s on 16 vCPUs (AMD EPYC)."]}}